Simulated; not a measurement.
{"film": "amorphous In₂O₃", "defect": "an oxygen vacancy", "method": "Plane-wave PAW DFT in VASP 6.6.1, with the potentials In_d, Ga_d_GW, Zn, O and H, at 450 eV, in a periodic amorphous cell of about 72 metal atoms, made self-consistent at the one k-point (¼, ¼, ¼). Each run begins with a rough one in PBEsol, which in a charged cell gives a BRMIX warning, as it starts from neutral atoms. Every run is a single point at a structure that r²SCAN relaxed in our DFT code, in a cell that a learned potential had quenched. A defect's structure is a minimum from a search about one site. It needn't be the lowest there, nor its charge the stable one. The cell has one defect for about 100 O, and a uniform background cancels any charge. Its O are matched to the perfect film's by the least movement, which also names any vacant site, and a distance from the defect is from the nearest of that site and its H. r²SCAN and LAK are meta-GGAs, and HSE06 is a screened hybrid. A shift is a core electron's binding energy, as XPS sees it, less its element's mean in the perfect cell. An initial-state shift has no hole, and is that of the depth of r²SCAN's 1s level, for the metals too. A shift with the hole comes from the cost in total energy of taking an electron from one atom's O 1s, In 3d, Ga 2p or Zn 2p shell and out of the cell, while the valence electrons relax, without spin, and the atoms and the other core electrons are held. That cost less the 1s level's depth is set against its mean over eight O, or two atoms of that metal, drawn at random from the perfect cell, and the difference is added to the initial-state shift. A defect's cell is aligned with the perfect one on the levels of the half of the atoms that lie furthest from the defect. The atoms described are any hydroxyl's O, the nearest metal to any H on metal and, where electrons are trapped, the nearby metal or pair of metals whose spheres gain most s electrons in r²SCAN. Beside an H, those must also match the metals that hold the electrons in our DFT code. If that leaves no O or no metal, the most changed one is added, which is that within 4 Å whose 1s level the defect moves most, up or down. In, Ga and Zn count as bonded to O within 2.65, 2.35 and 2.5 Å, and to H within 2.45, 2.2 and 2.25, and H to O within 1.3.", "film's_making": "The film is modelled by 7 cubic, periodic and stoichiometric cells of 180 atoms, with no surface and no hydrogen of their own. A learned potential cooled each from a melt, at 30 K/ps from 1,900 to 700 K, at no pressure. Most compositions were cooled more slowly, but those like this one then tend to crystallise. 5 more of this film's cells were dropped for beginning to crystallise. r²SCAN relaxed the cells to zero pressure, though a cube keeps a shear stress of about 1 GPa, and aged them: it put a vacancy (neutral, and +2) or a proton at each O, or a hydride beside each metal atom, relaxed, undid that and relaxed again, and kept any form that was over 0.04 eV lower with no O–O or metal–metal bond. A wider search can still find lower ones. A sputtered or ALD film isn't made so, and its structure may differ.", "known_errors": "An initial-state shift can have the wrong sign beside a defect: in our first 450 or so defects, r²SCAN's hole added 0.4 to 1.0 eV at a hydroxyl, and took 0.3 to 1.0 eV from a metal with trapped electrons, 0.2 ± 0.1 from a hydride's metal and 0.1 ± 0.2 from an O beside a vacancy. Beside a charged defect that was alone, with no free carriers, the shifts would be roughly 0.2 eV higher for each positive charge and lower for each negative one, which can be 100% of them, and that isn't added. The few drawn atoms leave the zero of the shifts with a hole unsure by about 0.04 eV, or 8% of a shift of 0.5 eV. In five defects' cells, a cutoff of 600 eV or four k-points moved r²SCAN's shifts by at most 0.01 eV, or 2% of their mean size. Between gases, such shifts were within about 5% of those of PySCF with all electrons, though each metal had only two or three gases. No larger cell was tried, and no second code has repeated a film.", "lab_check": "Against hydroxyls' measured O 1s shifts in eight crystalline hydroxides and oxyhydroxides, r²SCAN's were 14% (0.16 eV) off on average, mostly too small, which passes our bar of 25%. LAK's and HSE06's were 12% off. In amorphous InGaZnO₄, ZnGa₂O₄ and ZnAl₂O₄, seven separations of O 1s from a metal's line, less the same in that metal's own oxide, were 92% (0.23 eV) off in r²SCAN, which misses that bar, though the sources themselves scatter by 0.1 to 0.3 eV. The shifts of metal–metal bonds in GaSe and InSe had the right sign and were 33% too small, but are too few for a test. No shift at a vacancy or a hydride was checked.", "series": "XPS shifts: oxygen vacancies in amorphous In₂O₃", "cell": {"name": "cell 7, site 157", "atoms_with_no_defect": "In72 O108", "side_Å": 13.59, "film's_density_g/cm³": 6.77}, "charge": "0", "metals_about_the_vacant_site_in_the_perfect_film": "In3", "atoms_within_4_Å_of_the_defect_or_described_below,_by_their_numbers_in_this_cell,_xyz_in_Å": "the vacant site: 0.00 0.00 0.00; In 24: 1.02 -1.09 -1.10; O 83: -0.58 1.70 -0.62; In 25: -0.63 -1.56 1.12; In 50: 0.29 1.99 1.18; In 35: -2.18 0.55 -1.07; O 81: -2.49 -0.87 0.34; O 148: 1.73 -1.60 1.36; O 96: 1.04 0.52 -2.70; O 128: -0.84 1.12 2.68; O 79: 2.10 1.40 2.02; In 56: 0.67 2.56 -2.10; O 103: 1.68 3.10 -0.25; O 173: -1.93 0.16 -3.09; O 163: -0.79 -3.55 0.37; O 139: 0.12 -2.42 -2.75; O 144: -0.60 -2.00 3.17; O 167: 2.77 -1.66 -2.10", "about_this_form": ["In r²SCAN this form's highest filled level lies over the conduction edge or within 0.3 eV of it, so in a larger cell the band may take its electrons.", "The film doesn't go back once this defect is undone, so its changes include a lasting rearrangement."], "atoms": [{"line": "O 1s of atom 96", "is": "the most changed O within 4 Å", "neighbours_(and_how_many_O_each_metal_has)": "In at 2.15 Å (5 O), In at 2.16 Å (5 O), In at 2.27 Å (4 O), In at 2.33 Å (6 O)", "from_the_defect_Å": 2.94, "in_the_perfect_film": "In at 2.07 Å (5 O), In at 2.08 Å (5 O), In at 2.22 Å (6 O)", "moved_from_there_Å": 0.4, "initial-state_shift_in_r²SCAN_eV": 0.4, "of_which_the_change_from_the_perfect_film_eV": 0.85, "shift_with_the_hole_eV": {"r²SCAN": 0.18, "LAK": 0.17, "HSE06": 0.16}}, {"line": "In 3d of atom 24", "is": "a metal with a share of the trapped electrons", "neighbours": "O at 2.09, 2.27, 2.30 and 2.61 Å; nearest metal In at 2.80 Å", "from_the_defect_Å": 1.85, "in_the_perfect_film": "O at 2.04, 2.04, 2.05 and 2.12 Å; nearest metal In at 3.21 Å", "moved_from_there_Å": 2.57, "s_electrons_gained_in_r²SCAN": 0.17, "initial-state_shift_in_r²SCAN_eV": 0.75, "of_which_the_change_from_the_perfect_film_eV": 0.41, "shift_with_the_hole_eV": {"r²SCAN": -0.06, "LAK": -0.05, "HSE06": -0.13}}], "other_atoms_within_4_Å": {"columns": "the atom (and its neighbours), its distance from the defect in Å, its initial-state shift in r²SCAN, and the change in that from the perfect film, in eV", "rows": ["O 83 (In3, was In4) 1.90 0.06 0.31", "In 25 (4 O) 2.02 0.55 0.49", "In 50 (5 O, was 6 O) 2.33 0.04 0.35", "In 35 (4 O, was 5 O) 2.49 0.17 0.38", "O 81 (In3) 2.67 0.29 0.53", "O 148 (In4, was In3) 2.72 -0.26 -0.47", "O 128 (In3) 3.03 0.28 0.37", "O 79 (In3) 3.23 -0.12 0.25", "In 56 (5 O) 3.38 0.38 0.26", "O 103 (In4) 3.54 0.27 0.04", "O 173 (In4) 3.65 0.44 0.20", "O 163 (In3) 3.66 0.04 -0.01", "O 139 (In4, was In3) 3.67 0.46 0.70", "O 144 (In4) 3.80 0.14 -0.08", "O 167 (In3) 3.85 0.12 0.15"]}, "initial-state_shifts_in_r²SCAN_of_the_cell's_107_O": {"mean_change_from_the_perfect_film_of_the_12_within_4_Å_eV": 0.24, "greatest_eV": {"here": 0.69, "at_the_same_sites_in_the_perfect_film": 0.82}, "number_over_+0.8_eV": {"here": 0, "at_the_same_sites_in_the_perfect_film": 1}}, "mean_seconds_for_one_hole_on_16_vCPUs,_with_the_last_two_starting_from_r²SCAN's_orbitals": {"the start in PBEsol": 254, "r²SCAN": 388, "LAK": 569, "HSE06": 2149}, "run_times": ["r²SCAN ground state, with core levels and field gradients, in VASP, 2 runs (179 to 180 atoms): 506 to 759 s each on 16 vCPUs (AMD EPYC, Intel Xeon).", "single points with a core hole in r²SCAN, then LAK, then HSE06, in VASP, 2 runs (179 atoms): 2,626 to 4,098 s each on 16 vCPUs (AMD EPYC, Intel Xeon).", "LAK ground state, with core levels and field gradients, in VASP (179 atoms): 850 s on 16 vCPUs (AMD EPYC).", "HSE06 ground state, with core levels and field gradients, in VASP (179 atoms): 2,418 s on 16 vCPUs (Intel Xeon)."]}